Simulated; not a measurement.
{"formula": "Ag2HfCl6", "space_group": "P-31m", "property": "refractive index and optical absorption", "method": {"name": "r²SCAN+rVV10 by independent particles, moved to HSE06's gap, without excitons, local fields, phonons or spin–orbit coupling", "program": "dft", "known_error": "In our tests on 54 crystals with direct gaps over 1.2 eV, it missed the refractive index measured below the gap by 3% on average, while Abbe numbers were about a quarter too high, and absorption near the edge was often only half the measured."}, "notes": ["Local fields would lower the index and the absorption most for light polarised perpendicular to its layers. In our tests on four layered semiconductors, that index less the one within the layers was 0.2 to 0.6 too high, so a large birefringence may be half the real one, and a small one many times too small or of the wrong sign.", "The onsets rest on HSE06's gap, which is too narrow in such halides, and leave out excitons, which lower a real edge and so take back part of that error. In our tests on five, that gap lay from 1.5 eV under the measured edge of absorption to 0.3 above it.", "Coordinates of k are in the reciprocal axes of the conventional cell.", "The remaining notes are on the crystal's structure and ground state.", "r²SCAN+rVV10 puts Cu's and Ag's filled d levels too high, so such a compound's gap is typically 1 to 2 eV too narrow, and can close."], "values": {"refractive_index_at_long_wavelengths": 1.9, "electronic_permittivity": 3.6, "refractive_index_at_589_nm": 1.94, "refractive_index_at_589_nm_by_polarisation": {"across c": 1.96, "along c": 1.9}, "birefringence_at_long_wavelengths": 0.057, "birefringence_at_589_nm": 0.066, "abbe_number": 28, "onset_of_direct_absorption_at_1_per_μm_eV": 4.13, "onset_above_band_gap_eV": 0.11, "onset_of_direct_absorption_at_10_per_μm_eV": 4.24, "direct_absorption_at_589_nm_per_μm": 0, "efficiency_of_an_ideal_solar_cell_0.5_μm_thick_by_direct_absorption_percent": 0.0}, "structure": {"cell": {"a": 6.648, "c": 5.89}, "sites": [["Ag", "2c", "1/3", "2/3", 0], ["Hf", "1a", 0, 0, 0], ["Cl", "6k", 0.3005, 0, 0.2457]], "relaxed_in": "r²SCAN+rVV10", "starting_structure": "a calculated one, made by putting other elements into a structure from the Materials Project or the Crystallography Open Database and relaxing it with the learned potential PET-OMat"}, "ground_state": {"method": "r²SCAN+rVV10", "program": "dft", "energy_above_hull_meV_per_atom": 19, "magnetic_order": "none"}, "notes_on_the_results": {"notes": ["Every transition is moved up by 1.12 eV, which makes the least direct gap 4.13 eV, as in HSE06. The band gap in HSE06 is 4.02 eV, and without phonons nothing is absorbed between the two.", "The transition across r²SCAN+rVV10's least direct gap, at a point near k = (0.05, −0.03, 0.45), is weak: its Kane energy 2|p|²/m is 0.21 eV, as a mean over polarisations (0.32 across c and 0.00 along c). The first transition at that point whose mean Kane energy is 1 eV or more lies 1.84 eV higher.", "The polarisations' onsets lie close together: their spread, from where one reaches 1 per μm to where all do, is 0.07 eV.", "Up to 11 eV, the mean ε₂, smoothed by 0.1 eV, has peaks of 1.8 at 4.5 eV, 3.9 at 6.7 eV, 5.4 at 9.2 eV and 4.9 at 10.5 eV.", "The remaining notes are on the crystal's structure and ground state.", "The crystal lies 19 meV per atom above another structure of this formula, one from Alexandria in space group P2_1/c."]}, "run_times": {"this_property": ["HSE06 single point with band energies (9 atoms, 4×4×4 k-mesh, bands at 4 k-points): 20 s on 16 vCPUs (AMD EPYC).", "r²SCAN+rVV10 single point with independent-particle optics (9 atoms, 96 k-points, 100 bands, k·p interpolation between the k-points): 71 s on 4 vCPUs (Intel Xeon).", "r²SCAN+rVV10 single point with independent-particle optics (9 atoms, 96 k-points, 1 k-point for the optics, 24 empty bands): 27 s on 4 vCPUs (Intel Xeon).", "Together these used 12 vCPU-minutes."]}}